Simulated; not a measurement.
{"material": "Rh(001) on CaZrO₃(001) (orthorhombic perovskite structure)", "family": "metal films on oxides and halides", "design": {"metal": "Rh(001)", "substrate": "CaZrO3(001)"}, "interface": "Rh(001) on CaZrO₃(001) (orthorhombic perovskite structure)", "metal_structure": "fcc", "model": "A clean film on a clean face, at 0 K. It is strained to a common cell with at least six of its atoms to a layer, and never to a smaller one or a multiple of that, even where the two lattices match, so it usually meets the face at many different sites. The work of adhesion is the work to part them, or twice the metal's surface energy if that is less. The contact angle follows from it by the Young–Dupré equation.", "method": "r²SCAN+rVV10 with PAW at 450 eV, in the DFT code. The learned potential PET-MAD searched for the face's reconstruction and the film's placing, and DFT relaxed the lowest that it found, with the ceramic's lower half held and the film's outer layers rigid. There is no dipole correction. Each material's crystal and surface energy, and an insulator's band edges, were calculated once beforehand, and aren't among this design's timed runs.", "check_against_measurements": {"summary": "The work of adhesion was compared with published wetting, mostly read at second hand (Harding 1970, Ogino 1973, Li 1992, Gladkikh 2015, and others). Nearly all is of liquid drops, whose works were divided by 0.78, the median ratio of the liquids' measured tensions to the calculated surface energies. On 46 pairs, changes were 0.73 J/m² off, against 0.84 for predicting none, but changes of substrate alone were no better than predicting none, and Fe, Co and Ni on silica came out about 1 J/m² too low. So the least change is supported only for a change of metal. A single contact angle, fitted to all pairs, does better, at 0.60. Pairs that reacted in the laboratory were left out, though some are allowed here, such as Ti on MgO. The angle was not scored, and the height and the barrier are unchecked. Three pairs that were found later, on Y₂O₃ and BaTiO₃, were missed by 0.4 to 0.6 J/m², and leave those figures nearly as they are. Only 16 of the listed crystals were compared, so the rest are unchecked, as are films of Sb, Bi and compounds.", "properties": {"work of adhesion": {"bar": "missed, with an error in a change of 0.73 J/m² where at most 0.45 was allowed, and 73% of signs right where 80% were needed", "least_change_taken_as_resolved": "0.8 J/m²"}}, "failed": {"a work of adhesion's change between two substrates": "an error in a change of 0.68 J/m², against a bar of 0.45 and 0.60 for predicting no change"}}, "work_of_adhesion_J_per_m2": 1.7, "work_to_part_J_per_m2": 1.7, "work_to_part_before_sides_relax_J_per_m2": 2.4, "work_to_part_by_PET_MAD_J_per_m2": 1.13, "given_back_as_sides_relax_J_per_m2": {"film": 0.09, "ceramic": 0.6}, "contact_angle_degrees": 117, "metal_surface_energy_J_per_m2": 3.08, "ceramic_surface_energy_mean_of_both_faces_J_per_m2": 1.5, "first_layer_above_highest_ceramic_atom_angstrom": 1.67, "first_layer_to_nearest_ceramic_atom": {"Rh–O": {"least_angstrom": 2.02, "mean_angstrom": 2.51, "film_atoms": 13, "film_atoms_near_the_least": 8, "near_means_within_angstrom": 0.35}, "Rh–Ca": {"least_angstrom": 2.9, "mean_angstrom": 3.34, "film_atoms": 13, "film_atoms_near_the_least": 7, "near_means_within_angstrom": 0.35}, "Rh–Zr": {"least_angstrom": 2.82, "mean_angstrom": 3.32, "film_atoms": 13, "film_atoms_near_the_least": 5, "near_means_within_angstrom": 0.35}}, "in_the_top_angstrom_of_a_cell_of_the_bare_face": "4 O, 2 Ca and 2 Zr", "area_angstrom2": 92.0, "film_principal_strains": [0.0436, -0.0551], "angle_as_laid_between_film_shortest_in_plane_bond_and_face_shortest_repeat_degrees": 29.0, "k_mesh": [5, 2, 1], "electron_barrier_with_HSE06_edges_eV": 2.2, "ceramic_HSE06_gap_on_its_mesh_eV": 5.66, "barrier_range_over_the_middle_atoms_eV": 0.64, "barrier_definition": "The bulk's HSE06 conduction edge, lined up on the electrostatic potential at the slab's middle atoms, less the slab's r²SCAN+rVV10 Fermi level. The range is the span of those atoms' line-ups. That span is between single sites of a thin, relaxed slab, and isn't the mean's error. In 173 test designs the innermost atoms alone moved the mean by at most about 0.25 eV.", "bulk_HSE06_and_r2SCAN_edges_seconds_on_16_CPUs": 69, "crystals": ["CaZrO₃ is indexed in Pnma, with a = 5.755 Å, b = 7.991 Å, c = 5.565 Å, as DFT relaxed it. It started from the Crystallography Open Database's entry 1532747, which PET-MAD relaxed first."], "structure_relaxed_by_PET_MAD": {"cell_angstrom": [[5.755, 0.0, 0.0], [0.0, 15.982, 0.0], [0.0, 0.0, 28.633]], "elements": ["O", "O", "O", "O", "O", "O", "Ca", "Ca", "Zr", "Zr", "Zr", "Zr", "Ca", "Ca", "O", "O", "O", "O", "O", "O", "O", "O", "O", "O", "O", "O", "Ca", "Ca", "Zr", "Zr", "Zr", "Zr", "Ca", "Ca", "O", "O", "O", "O", "O", "O", "O", "O", "O", "O", "O", "O", "Ca", "Ca", "Zr", "Zr", "Zr", "Zr", "Ca", "Ca", "O", "O", "O", "O", "O", "O", "O", "O", "O", "O", "O", "O", "Ca", "Ca", "Zr", "Zr", "Zr", "Zr", "Ca", "Ca", "O", "O", "O", "O", "O", "O", "Rh", "Rh", "Rh", "Rh", "Rh", "Rh", "Rh", "Rh", "Rh", "Rh", "Rh", "Rh", "Rh", "Rh", "Rh", "Rh", "Rh", "Rh", "Rh", "Rh", "Rh", "Rh", "Rh", "Rh", "Rh", "Rh", "Rh", "Rh", "Rh", "Rh", "Rh", "Rh", "Rh", "Rh", "Rh", "Rh", "Rh", "Rh", "Rh", "Rh", "Rh", "Rh", "Rh", "Rh", "Rh", "Rh", "Rh", "Rh", "Rh", "Rh", "Rh", "Rh"], "positions_angstrom": [[4.909, 3.932, 5.5], [4.909, 11.922, 5.5], [4.909, 0.064, 5.5], [4.909, 8.054, 5.5], [2.657, 5.993, 5.687], [2.657, 13.984, 5.687], [0.242, 1.998, 6.229], [0.242, 9.988, 6.229], [3.162, 15.909, 6.335], [3.162, 7.918, 6.335], [3.162, 4.067, 6.335], [3.162, 12.058, 6.335], [0.3, 5.993, 6.01], [0.3, 13.984, 6.01], [2.628, 1.997, 6.313], [2.628, 9.988, 6.313], [1.221, 4.354, 7.431], [1.221, 12.345, 7.431], [1.222, 7.632, 7.431], [1.222, 15.623, 7.431], [3.927, 4.357, 8.133], [3.927, 12.348, 8.133], [3.927, 7.628, 8.133], [3.927, 15.619, 8.133], [5.479, 1.998, 8.465], [5.479, 9.988, 8.465], [2.573, 5.993, 9.084], [2.573, 13.983, 9.084], [0.063, 0.003, 9.065], [0.063, 7.994, 9.065], [0.062, 3.992, 9.065], [0.062, 11.983, 9.065], [3.201, 1.997, 9.221], [3.201, 9.988, 9.221], [0.223, 5.993, 9.666], [0.223, 13.984, 9.666], [1.729, 3.535, 10.206], [1.729, 11.525, 10.206], [1.729, 0.461, 10.206], [1.729, 8.452, 10.206], [4.585, 3.492, 10.776], [4.605, 11.53, 10.804], [4.629, 0.445, 10.813], [4.584, 8.485, 10.778], [3.11, 5.986, 11.332], [3.127, 13.987, 11.349], [0.291, 2.049, 11.847], [0.3, 9.951, 11.814], [2.92, 0.029, 11.912], [2.924, 7.991, 11.931], [2.924, 3.991, 11.926], [2.908, 11.974, 11.88], [5.496, 5.988, 11.987], [5.505, 14.054, 11.919], [2.631, 1.989, 12.506], [2.625, 9.998, 12.48], [1.101, 4.339, 12.922], [1.062, 12.396, 12.943], [1.095, 7.641, 12.912], [1.17, 15.517, 13.055], [4.148, 4.405, 13.575], [3.952, 12.297, 13.646], [4.133, 7.492, 13.565], [4.107, 15.69, 13.576], [5.566, 1.961, 14.203], [5.47, 10.012, 14.143], [2.801, 5.948, 14.759], [2.976, 14.066, 14.764], [0.134, 15.978, 14.76], [0.11, 8.039, 14.695], [0.151, 3.954, 14.731], [0.04, 12.003, 14.63], [3.236, 1.897, 14.747], [3.102, 10.197, 14.71], [6.207, 5.983, 15.113], [5.433, 13.987, 15.165], [2.053, 3.658, 15.369], [1.836, 12.02, 15.679], [2.027, 0.046, 15.647], [2.004, 8.378, 15.363], [5.655, 17.774, 17.47], [3.734, 16.108, 17.271], [7.001, 15.397, 17.47], [6.333, 21.892, 17.19], [4.471, 20.128, 17.408], [7.75, 19.38, 17.354], [5.082, 24.132, 17.422], [3.116, 22.514, 17.56], [6.358, 27.245, 17.286], [3.937, 26.496, 17.533], [7.613, 24.837, 17.313], [5.045, 29.645, 17.21], [8.346, 28.892, 17.482], [7.474, 17.197, 19.306], [5.233, 15.962, 19.304], [3.086, 14.64, 19.35], [8.362, 20.824, 19.392], [6.141, 19.62, 19.349], [3.901, 18.39, 19.282], [7.031, 23.271, 19.346], [4.845, 22.039, 19.367], [7.947, 26.97, 19.387], [5.726, 25.79, 19.312], [3.467, 24.564, 19.377], [6.584, 29.505, 19.334], [4.392, 28.281, 19.33], [5.705, 17.774, 21.239], [3.492, 16.545, 21.239], [7.033, 15.316, 21.239], [6.591, 21.462, 21.239], [4.377, 20.233, 21.239], [7.919, 19.004, 21.239], [5.262, 23.921, 21.239], [3.049, 22.692, 21.239], [6.148, 27.609, 21.239], [3.934, 26.38, 21.239], [7.476, 25.151, 21.239], [4.82, 30.068, 21.239], [8.361, 28.839, 21.239], [7.476, 17.16, 23.133], [5.262, 15.93, 23.133], [3.049, 14.701, 23.133], [8.361, 20.848, 23.133], [6.148, 19.618, 23.133], [3.934, 18.389, 23.133], [7.033, 23.307, 23.133], [4.82, 22.077, 23.133], [7.919, 26.995, 23.133], [5.705, 25.765, 23.133], [3.492, 24.536, 23.133], [6.59, 29.453, 23.133], [4.377, 28.224, 23.133]]}, "structure_relaxed_by_DFT": {"cell_angstrom": [[5.755, 0.0, 0.0], [0.0, 15.982, 0.0], [0.0, 0.0, 28.633]], "elements": ["O", "O", "O", "O", "O", "O", "Ca", "Ca", "Zr", "Zr", "Zr", "Zr", "Ca", "Ca", "O", "O", "O", "O", "O", "O", "O", "O", "O", "O", "O", "O", "Ca", "Ca", "Zr", "Zr", "Zr", "Zr", "Ca", "Ca", "O", "O", "O", "O", "O", "O", "O", "O", "O", "O", "O", "O", "Ca", "Ca", "Zr", "Zr", "Zr", "Zr", "Ca", "Ca", "O", "O", "O", "O", "O", "O", "O", "O", "O", "O", "O", "O", "Ca", "Ca", "Zr", "Zr", "Zr", "Zr", "Ca", "Ca", "O", "O", "O", "O", "O", "O", "Rh", "Rh", "Rh", "Rh", "Rh", "Rh", "Rh", "Rh", "Rh", "Rh", "Rh", "Rh", "Rh", "Rh", "Rh", "Rh", "Rh", "Rh", "Rh", "Rh", "Rh", "Rh", "Rh", "Rh", "Rh", "Rh", "Rh", "Rh", "Rh", "Rh", "Rh", "Rh", "Rh", "Rh", "Rh", "Rh", "Rh", "Rh", "Rh", "Rh", "Rh", "Rh", "Rh", "Rh", "Rh", "Rh", "Rh", "Rh", "Rh", "Rh", "Rh", "Rh"], "positions_angstrom": [[4.909, 3.932, 5.5], [4.909, 11.922, 5.5], [4.909, 0.064, 5.5], [4.909, 8.054, 5.5], [2.657, 5.993, 5.687], [2.657, 13.984, 5.687], [0.242, 1.998, 6.229], [0.242, 9.988, 6.229], [3.162, 15.909, 6.335], [3.162, 7.918, 6.335], [3.162, 4.067, 6.335], [3.162, 12.058, 6.335], [0.3, 5.993, 6.01], [0.3, 13.984, 6.01], [2.628, 1.997, 6.313], [2.628, 9.988, 6.313], [1.221, 4.354, 7.431], [1.221, 12.345, 7.431], [1.222, 7.632, 7.431], [1.222, 15.623, 7.431], [3.927, 4.357, 8.133], [3.927, 12.348, 8.133], [3.927, 7.628, 8.133], [3.927, 15.619, 8.133], [5.479, 1.998, 8.465], [5.479, 9.988, 8.465], [2.573, 5.993, 9.084], [2.573, 13.983, 9.084], [0.063, 0.003, 9.065], [0.063, 7.994, 9.065], [0.062, 3.992, 9.065], [0.062, 11.983, 9.065], [3.201, 1.997, 9.221], [3.201, 9.988, 9.221], [0.223, 5.993, 9.666], [0.223, 13.984, 9.666], [1.729, 3.535, 10.206], [1.729, 11.525, 10.206], [1.729, 0.461, 10.206], [1.729, 8.452, 10.206], [4.599, 3.49, 10.763], [4.606, 11.516, 10.798], [4.646, 0.442, 10.807], [4.596, 8.49, 10.775], [3.126, 5.992, 11.321], [3.137, 13.986, 11.337], [0.303, 2.06, 11.831], [0.303, 9.945, 11.816], [2.929, 0.023, 11.891], [2.935, 7.993, 11.925], [2.931, 4.003, 11.903], [2.91, 11.975, 11.862], [5.508, 5.984, 11.998], [5.509, 14.093, 11.917], [2.633, 1.988, 12.445], [2.621, 9.999, 12.47], [1.147, 4.38, 12.939], [1.062, 12.422, 12.932], [1.141, 7.595, 12.946], [1.227, 15.476, 13.094], [4.168, 4.382, 13.554], [3.926, 12.304, 13.641], [4.148, 7.495, 13.555], [4.143, 15.701, 13.544], [5.601, 1.953, 14.162], [5.489, 10.021, 14.15], [2.776, 5.937, 14.665], [2.946, 14.088, 14.702], [0.163, 15.99, 14.759], [0.119, 8.027, 14.704], [0.172, 3.947, 14.743], [0.016, 12.026, 14.583], [3.267, 1.912, 14.621], [3.076, 10.201, 14.695], [6.231, 5.974, 15.154], [5.374, 14.012, 15.191], [2.071, 3.623, 15.35], [1.762, 12.038, 15.68], [2.1, 0.077, 15.628], [1.992, 8.395, 15.416], [5.703, 17.779, 17.383], [3.568, 16.473, 17.265], [7.027, 15.349, 17.401], [6.478, 21.65, 17.216], [4.423, 20.165, 17.372], [7.869, 19.101, 17.307], [5.219, 23.952, 17.444], [3.08, 22.64, 17.461], [6.186, 27.533, 17.336], [3.978, 26.353, 17.456], [7.516, 25.071, 17.326], [4.872, 30.019, 17.255], [8.434, 28.789, 17.376], [7.479, 17.184, 19.226], [5.254, 15.947, 19.215], [3.125, 14.603, 19.218], [8.357, 20.842, 19.229], [6.15, 19.62, 19.24], [3.932, 18.37, 19.216], [7.045, 23.272, 19.261], [4.838, 22.029, 19.259], [7.964, 26.941, 19.256], [5.752, 25.747, 19.247], [3.492, 24.542, 19.281], [6.618, 29.489, 19.227], [4.43, 28.206, 19.222], [5.723, 17.76, 21.149], [3.509, 16.531, 21.149], [7.051, 15.302, 21.149], [6.608, 21.448, 21.149], [4.395, 20.219, 21.149], [7.936, 18.99, 21.149], [5.28, 23.907, 21.149], [3.067, 22.678, 21.149], [6.166, 27.595, 21.149], [3.952, 26.366, 21.149], [7.494, 25.136, 21.149], [4.838, 30.054, 21.149], [8.379, 28.824, 21.149], [7.494, 17.146, 23.044], [5.28, 15.916, 23.044], [3.067, 14.687, 23.044], [8.379, 20.834, 23.044], [6.166, 19.604, 23.044], [3.952, 18.375, 23.044], [7.051, 23.292, 23.044], [4.838, 22.063, 23.044], [7.936, 26.98, 23.044], [5.723, 25.751, 23.044], [3.509, 24.522, 23.044], [6.608, 29.439, 23.044], [4.395, 28.21, 23.044]]}, "run_times": ["search of a film's placings with PET-MAD (132 atoms): 135 s on 16 vCPUs (AMD EPYC).", "r²SCAN+rVV10 relaxation of a slab, 5 runs (52 to 132 atoms): 41 to 1,488 s each on 16 vCPUs (AMD EPYC, Intel Xeon).", "r²SCAN+rVV10 levels of a slab (132 atoms): 162 s on 16 vCPUs (Intel Xeon)."]}